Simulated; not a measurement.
{"formula": "HfPdPtZn", "space_group": "I-4m2", "property": "electric field gradients and quadrupole couplings", "method": {"name": "r²SCAN", "program": "our DFT code", "known_error": "These runs use's own PAW data, which differ from the ground state's."}, "notes": ["The gradients are for atoms at rest. Vzz is the tensor's principal value of largest size. A coupling is the size of eQVzz/h, for the isotope's tabulated quadrupole moment Q (Stone, IAEA, INDC(NDS)-0833, 2021).", "Spin–orbit coupling is left out, which can move the gradients at and beside Hf and Pt. In our tests it moved some heavy elements' by next to nothing, and Bi's in Bi₂Se₃ by over half.", "We haven't compared a gradient at Pt with measurement, so the known error doesn't cover it."], "caution": "Some of these results are doubtful; see the notes after them.", "structure": {"cell": {"a": 4.074, "c": 7.642}, "sites": [["Hf", "2a", 0, 0, 0], ["Pd", "2c", 0, 0.5, 0.25], ["Pt", "2d", 0, 0.5, 0.75], ["Zn", "2b", 0, 0, 0.5]], "relaxed_in": "r²SCAN", "starting_structure": "a calculated one from the Alexandria database"}, "values": {"sites": {"Hf": {"Vzz_1e21_V_per_m2": -2.87, "asymmetry": 0.0, "isotope": "177Hf", "quadrupole_coupling_size_MHz": 234, "highest_NQR_line_MHz": 50.1}, "Pd": {"Vzz_1e21_V_per_m2": -2.33, "asymmetry": 0.0, "isotope": "105Pd", "quadrupole_coupling_size_MHz": 37.2, "highest_NQR_line_MHz": 11.2}, "Pt": {"Vzz_1e21_V_per_m2": -15.0, "asymmetry": 0.0, "Vzz_axis": "along c"}, "Zn": {"Vzz_1e21_V_per_m2": 0.02}}}, "ground_state": {"method": "r²SCAN", "program": "our DFT code", "energy_above_hull_meV_per_atom": 56, "magnetic_order": "none"}, "notes_on_the_results": {"notes": ["By Löwdin's projections in our DFT code, Pt's d orbitals hold 9.00 electrons, and dxy + dx²−y² − (dxz + dyz)/2 − dz² is 0.00, with z along the axis of Vzz. These counts move charge from anions to cations, so they compare only between sites with like neighbours, and to about 0.03 electron. A positive imbalance makes Vzz more positive, but uneven p orbitals, which aren't counted, often outweigh it.", "The gradient at Pd and Pt is what is left of large parts that cancel. In our repeats of gradients over 0.3 × 10²¹ V/m² that passed our other checks, our DFT code's and VASP's sizes differed by over a quarter at 3 of 36 sites of Pd.", "At Hf, Pd and Zn, a coarser mesh of k-points may change the gradient by up to a quarter, or by 0.04 × 10²¹ V/m² where it is small.", "At Zn the asymmetry comes out as 0.00, and 67Zn's coupling and highest NQR line as 0.073 and 0.022 MHz. Only Vzz is given as a value, and it shows only that the gradient is near zero, since in a metal so small a one may be mostly the k-mesh's noise."]}, "run_times": {"this_property": ["Our DFT code, r²SCAN single point with electric field gradients (4 atoms, 16,000 k-points): 3.2 min on 4 vCPUs (Intel Xeon).", "Our DFT code, r²SCAN single point with electric field gradients on a coarser k-mesh as a check (4 atoms, 6,400 k-points): 83 s on 4 vCPUs (Intel Xeon).", "Our DFT code, r²SCAN single point (4 atoms, 3,456 k-points): 52 s on 4 vCPUs (AMD EPYC).", "Together these used 22 vCPU-minutes."]}}